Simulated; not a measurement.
{"formula": "SnGe3Te4", "space_group": "Pmn2_1", "property": "piezoelectric response", "method": {"name": "r²SCAN+rVV10, from the Berry phases and stresses of strained cells, the Born charges and the vibrations at Γ, at 0 K, with the response to a field in r²SCAN", "program": "dft", "known_error": "In our tests of r²SCAN on three crystals like wurtzite, d₃₃ was 2 to 20% from the measured one, and a soft crystal's coefficients, or those whose electrons' and atoms' parts largely cancel, can be much further off."}, "notes": ["The values leave out spin–orbit coupling.", "The remaining notes are on the crystal's structure and ground state.", "Without spin–orbit coupling, a narrow gap in r²SCAN+rVV10 of a compound of Sb, Te, Hg or Tl can be too wide as well as too narrow."], "structure": {"cell": {"a": 12.126, "b": 6.128, "c": 6.145}, "sites": [["Sn", "2a", 0, 0.2387, 0], ["Ge", "2a", 0, 0.7777, 0.4872], ["Ge", "4b", 0.2495, 0.2838, 0.4846], ["Te", "2a", 0, 0.2435, 0.5167], ["Te", "2a", 0, 0.7458, 0.033], ["Te", "4b", 0.2435, 0.7411, 0.5326]], "relaxed_in": "r²SCAN+rVV10", "starting_structure": "a calculated one from the Alexandria database"}, "values": {"largest_longitudinal_e_C_per_m2": null, "largest_longitudinal_d_pC_per_N": null, "largest_shear_d_pC_per_N": null, "size_of_hydrostatic_d_pC_per_N": null, "largest_longitudinal_g_mV_m_per_N": null, "largest_thickness_coupling_k2_percent": null, "largest_shear_thickness_coupling_k2_percent": null, "largest_clamped_film_e31f_C_per_m2": null, "largest_harvesting_figure_GPa": null, "e_C_per_m2": null, "d_pC_per_N": null}, "ground_state": {"method": "r²SCAN+rVV10", "program": "dft", "energy_above_hull_meV_per_atom": 41, "magnetic_order": "none"}, "notes_on_the_results": {"notes": ["No reliable coefficients were found. A vibration at Γ is imaginary, at 40i cm⁻¹, so in r²SCAN+rVV10 the crystal would distort, unless zero-point motion or heat holds it. The response to a strain is given only at a minimum. That vibration's kinetic energy is 66% Ge and 33% Te. Moving the atoms along the vibration at 40i cm⁻¹ would lower the space group to Pc."]}, "run_times": {"this_property": ["r²SCAN+rVV10 finite-difference Γ-point phonons with their ground state, 2 runs (16 atoms): 7.5 min (100 k-points) and 24 min (392 k-points) on 16 vCPUs (AMD EPYC).", "r²SCAN DFPT permittivity and Born charges with their ground state (16 atoms, 100 k-points, 630-point k-mesh for the density and further k-points of its own for the field's response): 8.0 min on 32 vCPUs (AMD EPYC).", "Together these used 13 vCPU-hours."]}}